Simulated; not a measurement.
{"formula": "Ti6In2Si", "space_group": "P-62m", "property": "a calculation that gave no result", "of": {"calculation": "magnetocrystalline anisotropy", "settings": {"functional": "r2SCAN", "self-consistent": false}}, "method": {"name": "magnetocrystalline anisotropy, for the crystal as relaxed in r²SCAN", "program": "dft"}, "notes": ["The remaining notes are on the crystal's structure and ground state.", "r²SCAN can give a metal moments that are too large, or that the real one lacks, and can choose the wrong order."], "caution": "The crystal's structure or ground state is in some doubt; see the notes after the results.", "structure": {"cell": {"a": 7.546, "c": 3.302}, "sites": [["Ti", "3f", 0.2529, 0, 0], ["Ti", "3g", 0.6383, 0, 0.5], ["In", "2c", "1/3", "2/3", 0], ["Si", "1b", 0, 0, 0.5]], "relaxed_in": "r²SCAN", "starting_structure": "a calculated one from the Alexandria database"}, "ground_state": {"method": "r²SCAN", "program": "dft", "energy_above_hull_meV_per_atom": 44, "magnetic_order": "antiferromagnetic"}, "notes_on_the_results": {"notes": ["The anisotropy is not settled, since the spins' response to spin–orbit coupling could not be solved.", "The remaining notes are on the crystal's structure and ground state.", "In its magnetic order, a distortion strains the crystal by up to 0.3%, which is averaged out in the structure that is given."]}, "run_times": {"this_calculation": ["r²SCAN single point with force-theorem magnetic anisotropy, stopped by an error (18 atoms, 135 k-points, spin-polarised): 1.7 min on 16 vCPUs (AMD EPYC)."]}}